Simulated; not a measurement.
{"formula": "ZrCoIrAl", "space_group": "F-43m", "property": "relaxed structure and formation energy", "method": {"name": "r²SCAN", "program": "dft", "known_error": "On magnetic metals in our tests, it missed measured formation enthalpies by 0.08 eV per atom and volumes by 2% on average. Its competing phases and elements may have used any of our builds. Put on one zero, their energies agreed within 0.13 meV per atom in nine of ten, but about one magnetic run in fifty ended in another state."}, "notes": ["A learned potential took the relaxation's first steps, and DFT finished it. No distortion of lower symmetry was looked for, except any that an order of spins or orbitals brings, so the crystal may be unstable against one.", "The values with spin–orbit coupling rest on a further run, with no atom moved and the spins started along c. All the others leave it out.", "The hull is built from a list of measured and predicted phases of these elements, in the same method. Most of those were relaxed by a learned potential and then loosely by DFT, which in a few left the potential's cell as it was.", "In our tests the cohesive energies of 22 transition metals missed by 0.4 eV per atom on average, and a compound carries its elements' errors in proportion.", "The states at the Fermi level are averaged over about 0.1 eV.", "The formation energy is relative to ω-Zr (lower in r²SCAN than its usual form), ferromagnetic fcc Co (lower in r²SCAN than its usual form), fcc Ir and fcc Al.", "Our list of phases has no other structure of this formula, so none was compared.", "r²SCAN puts the magnetic metals Cr, Fe and Co too low in energy beside many of their compounds, so one that has been made can seem unstable, most of all where that element is among its competing phases. In our tests, the formation energies of CoSb, Co₂P, Zr₂Co, HfCo₂, FeGe, FeSi and Cr₃Si lay about 0.1 to 0.2 eV per atom above measured ones, but those of Pt's alloys with Cr or Fe (CrPt₃, FePt, FePt₃ and Fe₃Pt) lay about as far below.", "r²SCAN can give a metal moments that are too large, or that the real one lacks, and can choose the wrong order."], "values": {"formation_energy_eV_per_atom": -0.814, "energy_above_hull_meV_per_atom": 0, "cohesive_energy_eV_per_atom": 6.1, "band_gap_eV": 0.0, "states_at_fermi_level_per_eV_per_atom": 0.29, "unenhanced_sommerfeld_coefficient_mJ_per_K2_per_mol_of_atoms": 0.67, "density_g_per_cm3": 10.14, "volume_Å3_per_atom": 15.12, "magnetic_order": "antiferromagnetic", "kind_of_order_is_decided_in_this_method": true, "net_moment_μB_per_formula_unit": 0.0, "formation_energy_with_spin_orbit_eV_per_atom": -0.807, "band_gap_with_spin_orbit_eV": 0.0, "states_at_fermi_level_with_spin_orbit_per_eV_per_atom": 0.28, "dimensions_of_bonding": 3, "is_polar": false, "nearest_neighbours_Å": {"Co–Al": 2.7, "Zr–Co": 2.7, "Zr–Ir": 2.7}, "neighbours": {"Zr": "4 Ir at 2.70 Å, 4 Co at 2.70 Å and 6 Al at 3.12 Å", "Co": "4 Zr at 2.70 Å, 4 Al at 2.70 Å and 6 Ir at 3.12 Å", "Ir": "4 Zr at 2.70 Å, 4 Al at 2.70 Å and 6 Co at 3.12 Å", "Al": "4 Co at 2.70 Å, 4 Ir at 2.70 Å and 6 Zr at 3.12 Å"}, "lowest_mixture_of_other_formulas": [{"formula": "ZrIrAl", "space_group": "Pnma", "share_of_atoms": 0.44, "formation_energy_eV_per_atom": -1.024, "structure_is_from": "Alexandria"}, {"formula": "Zr6Co23", "space_group": "Fm-3m", "share_of_atoms": 0.25, "formation_energy_eV_per_atom": -0.195, "structure_is_from": "the Materials Project"}, {"formula": "CoIrAl2", "space_group": "Fm-3m", "share_of_atoms": 0.207, "formation_energy_eV_per_atom": -0.816, "structure_is_from": "the Materials Project"}, {"formula": "ZrIr", "space_group": "Cmcm", "share_of_atoms": 0.103, "formation_energy_eV_per_atom": -0.972, "structure_is_from": "the Materials Project"}], "energy_above_that_mixture_meV_per_atom": -46}, "structure": {"cell": {"a": 6.231}, "sites": [["Zr", "4a", 0, 0, 0], ["Co", "4c", 0.25, 0.25, 0.25], ["Ir", "4d", 0.75, 0.75, 0.75], ["Al", "4b", 0.5, 0.5, 0.5]], "relaxed_in": "r²SCAN", "before_relaxation": {"source": "a calculated one from the Open Quantum Materials Database", "space_group": "F-43m", "cell": {"a": 6.244}, "sites": [["Zr", "4a", 0, 0, 0], ["Co", "4c", 0.25, 0.25, 0.25], ["Ir", "4d", 0.75, 0.75, 0.75], ["Al", "4b", 0.5, 0.5, 0.5]]}}, "notes_on_the_results": {"notes": ["The relaxed crystal is itself among the listed phases, one from Alexandria.", "Its electrons could fill whole bands, but these overlap the next by at least 1.14 eV."]}, "run_times": {"relaxation_and_ground_state": ["The learned potential PET-OMat, first guess at the structure, which DFT may not use (4 atoms): 7 s on 4 vCPUs (Intel Xeon).", "r²SCAN single point, 8 runs: from 5 s (4 atoms, 9×9×9 k-mesh, light settings) to 31 s (8 atoms, 720 k-points, spin-polarised) on 4 vCPUs (AMD EPYC), summing to 2.0 min.", "r²SCAN single point (16 atoms, 256 k-points, spin-polarised, light settings): 15 s on 16 vCPUs (AMD EPYC).", "r²SCAN relaxation (4 atoms, 9×9×9 k-mesh, spin-polarised, 5 steps): 11 s on 4 vCPUs (AMD EPYC).", "r²SCAN relaxation, 2 runs (spin-polarised, 4 steps): 8 s (4 atoms, 15×15×15 k-mesh) and 21 s (8 atoms, 720 k-points) on 16 vCPUs (AMD EPYC).", "r²SCAN single point with band energies (8 atoms, 720 k-points, bands at 186 k-points, spin-polarised): 22 s on 16 vCPUs (AMD EPYC).", "r²SCAN single point with density of states (8 atoms, 245 k-points, 1,960-point k-mesh for the density of states, spin-polarised): 11 s on 16 vCPUs (AMD EPYC).", "r²SCAN+SOC single point with density of states (8 atoms, 245 k-points, 1,960-point k-mesh for the density of states): 28 s on 16 vCPUs (AMD EPYC).", "Together these used 37 vCPU-minutes."]}}